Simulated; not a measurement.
{"formula": "SnSiTe3", "space_group": "P-31m", "property": "relaxed structure and formation energy", "method": {"name": "r²SCAN+rVV10", "program": "dft", "known_error": "On layered crystals in our tests, it missed measured formation enthalpies by 0.08 eV per atom and volumes by 1.9% on average. Its competing phases and elements may have used any of our builds. Put on one zero, their energies agreed within 0.13 meV per atom in nine of ten, but about one magnetic run in fifty ended in another state."}, "notes": ["A learned potential took the relaxation's first steps, and DFT finished it. No distortion of lower symmetry was looked for, except any that an order of spins or orbitals brings, so the crystal may be unstable against one.", "The values with spin–orbit coupling rest on a further run, with no atom moved. All the others leave it out.", "The hull is built from a list of measured and predicted phases of these elements, in the same method. Most of those were relaxed by a learned potential and then loosely by DFT, which in a few left the potential's cell as it was.", "The states at the Fermi level are averaged over about 0.1 eV.", "The formation energy is relative to grey Sn, diamond Si and trigonal Te.", "Our list of phases has no other structure of this formula, so none was compared."], "structure": {"cell": {"a": 7.101, "c": 7.207}, "sites": [["Sn", "2c", "1/3", "2/3", 0], ["Si", "2e", 0, 0, 0.1614], ["Te", "6k", 0.3351, 0, 0.2737]], "relaxed_in": "r²SCAN+rVV10", "before_relaxation": {"source": "a calculated one, made by putting other elements into a structure from the Materials Project or the Crystallography Open Database and relaxing it with the learned potential PET-OMat", "space_group": "P-31m", "cell": {"a": 7.219, "c": 7.695}, "sites": [["Sn", "2c", "1/3", "2/3", 0], ["Si", "2e", 0, 0, 0.1523], ["Te", "6k", 0.3329, 0, 0.2556]]}}, "values": {"formation_energy_eV_per_atom": -0.192, "energy_above_hull_meV_per_atom": 0, "cohesive_energy_eV_per_atom": 3.35, "band_gap_eV": 0.0, "states_at_fermi_level_per_eV_per_atom": 0.4, "unenhanced_sommerfeld_coefficient_mJ_per_K2_per_mol_of_atoms": 0.95, "density_g_per_cm3": 5.59, "volume_Å3_per_atom": 31.48, "magnetic_order": "none", "formation_energy_with_spin_orbit_eV_per_atom": -0.185, "band_gap_with_spin_orbit_eV": 0.0, "states_at_fermi_level_with_spin_orbit_per_eV_per_atom": 0.4, "dimensions_of_bonding": 2, "is_polar": false, "nearest_neighbours_Å": {"Si–Si": 2.33, "Si–Te": 2.51, "Sn–Te": 3.08}, "neighbours": {"Sn": "6 Te at 3.08 Å [SnTe₆ octahedron, angles 83 to 97°]", "Si": "1 Si at 2.33 Å and 3 Te at 2.51 Å [SiTe₃, with angles of 110°]", "Te": "1 Si at 2.51 Å and 2 Sn at 3.08 Å"}, "lowest_mixture_of_other_formulas": [{"formula": "Sn3Te4", "space_group": "R-3m", "share_of_atoms": 0.467, "formation_energy_eV_per_atom": -0.252, "structure_is_from": "Alexandria"}, {"formula": "Si2Te3", "space_group": "P1", "share_of_atoms": 0.333, "formation_energy_eV_per_atom": -0.097, "structure_is_from": "our own calculations"}, {"formula": "SiTe2", "space_group": "P2_1/c", "share_of_atoms": 0.2, "formation_energy_eV_per_atom": -0.082, "structure_is_by_analogy": true}], "energy_above_that_mixture_meV_per_atom": -25}, "notes_on_the_results": {"notes": ["Through its 6 Te, Sn shares edges with 3 Sn, and corners with 6 Si. Through its 3 Te, Si shares corners with 6 Sn.", "The strongest bonds, judged by their lengths, form layers, and the shortest contact between those is Te–Te at 4.02 Å.", "The relaxed crystal is itself among the listed phases, one from OQMD.", "No lower state came from starting with parallel or opposed spins."]}, "run_times": {"relaxation_and_ground_state": ["r²SCAN+rVV10 single point, 8 runs (10 atoms): from 9 s (5×5×5 k-mesh, light settings) to 21 s (5×5×5 k-mesh, spin-polarised, light settings) on 4 vCPUs (AMD EPYC), summing to 2.0 min.", "r²SCAN+rVV10 single point, 4 runs (20 atoms, spin-polarised, light settings): from 10 s (75 k-points) to 23 s (90 k-points) on 16 vCPUs (AMD EPYC), summing to 61 s.", "r²SCAN+rVV10 relaxation, 2 runs (10 atoms): 12 s (7×7×7 k-mesh, 2 steps) and 16 s (150 k-points, 8 steps) on 16 vCPUs (AMD EPYC).", "r²SCAN+rVV10 single point with band energies (10 atoms, 150 k-points, bands at 113 k-points): 13 s on 16 vCPUs (AMD EPYC).", "r²SCAN+rVV10 single point with density of states (10 atoms, 4×4×4 k-mesh, 8×8×8 k-mesh for the density of states): 8 s on 16 vCPUs (AMD EPYC).", "r²SCAN+rVV10+SOC single point with density of states (10 atoms, 4×4×4 k-mesh, 8×8×8 k-mesh for the density of states): 23 s on 16 vCPUs (AMD EPYC).", "Together these used 43 vCPU-minutes."]}}